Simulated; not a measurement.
{"formula": "RhPd3B2", "space_group": "Pm", "property": "orbital make-up of the electronic states", "method": {"name": "r²SCAN, with Löwdin's projections of the states", "program": "our DFT code", "known_error": "In our tests on 61 crystals, our DFT code and VASP agreed within 0.05 eV on a centre and 1 point on a share nine times in ten, but another choice of orbitals often changes a share by 10 to 60% of itself, and typically moves a centre by 0.1 eV, or by 0.3 for an early metal's d and 0.7 for a metal's p."}, "notes": ["Our DFT code projects the states on free atoms' orbitals, made orthogonal by Löwdin's method, and our own script averages over energy, so counts and shares are approximate.", "A shell's centre is the mean energy of the middle 80% of its filled states, over all its element's atoms, and its marks are the means around their 10% and 90% points. Its count includes its share of the bonds, so a formally empty shell has one too.", "Energies are from the Fermi level, and states are counted down to −12 eV, or −17 for B 2p. A shell may have gaps between its marks, so its centre is a mean and needn't be a level. Weight in a distant band can pull a mark far out, and the centre too.", "Densities of states are of both spins, and are converged to about 5%, except beside narrow peaks and in dips. Those at the Fermi level are averaged over about 0.1 eV, so beside a steep edge they take in its tail.", "The rest of the states lies in shells that aren't named, such as most elements' outer s, or in no orbital, as between the atoms. Most metals' empty p shells aren't projected on, so their neighbours' counts and shares take in part of that weight."], "values": {"filled_shells": {"Rh 4d": {"electrons_per_atom": 8.3, "centre_eV": -2.84, "lower_mark_eV": -5.9, "upper_mark_eV": -0.9}, "Pd 4d": {"electrons_per_atom": 9.1, "centre_eV": -3.53, "lower_mark_eV": -6.0, "upper_mark_eV": -1.5}, "B 2p": {"electrons_per_atom": 2.3, "centre_eV": -4.71, "lower_mark_eV": -6.4, "upper_mark_eV": -1.5}}, "states_at_the_fermi_level_per_eV_per_atom": 0.24, "mean_states_per_eV_per_atom_in_ranges_from_the_fermi_level": {"−1.5 to 0 eV": 0.58, "−0.3 to 0 eV": 0.27, "0 to 0.3 eV": 0.24, "0 to 1.5 eV": 0.25}, "shares_at_the_fermi_level_percent": {"Pd 4d": 33, "Rh 4d": 27, "B 2p": 21, "the rest": 19}, "states_at_the_fermi_level_per_eV_per_atom_of_its_element": {"Rh 4d": 0.4, "Pd 4d": 0.16, "B 2p": 0.15}}, "structure": {"cell": {"a": 4.863, "b": 3.17, "c": 4.863, "beta": 91.54}, "sites": [["Rh", "1a", 0, 0, 0], ["Pd", "1a", 0.5015, 0, 0.2841], ["Pd", "1b", 0.502, 0.5, 0.7846], ["Pd", "1b", 0.9973, 0.5, 0.4968], ["B", "1a", 0.7556, 0, 0.649], ["B", "1b", 0.2334, 0.5, 0.127]], "relaxed_in": "r²SCAN", "starting_structure": "a calculated one from the Open Quantum Materials Database"}, "ground_state": {"method": "r²SCAN", "program": "our DFT code", "energy_above_hull_meV_per_atom": 13, "magnetic_order": "none"}, "notes_on_the_results": {"notes": ["Within 1.5 eV of the Fermi level the density of states, per eV and atom and averaged over about 0.1 eV, is highest (1.18) at −1.30 eV. Within 1.5 eV of the Fermi level it is lowest (0.20) at +1.30 eV."]}, "run_times": {"this_property": ["Our DFT code, r²SCAN single point with density of states (6 atoms, 539 k-points, 4,116-point k-mesh for the density of states): 34 s on 16 vCPUs (AMD EPYC)."]}}